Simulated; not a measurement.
{"formula": "Zr6Fe5Co", "space_group": "Immm", "property": "orbital make-up of the electronic states", "method": {"name": "r²SCAN, with Löwdin's projections of the states", "program": "our DFT code", "known_error": "In our tests on 61 crystals, our DFT code and VASP agreed within 0.05 eV on a centre and 1 point on a share nine times in ten, but another choice of orbitals often changes a share by 10 to 60% of itself, and typically moves a centre by 0.1 eV, or by 0.3 for an early metal's d and 0.7 for a metal's p."}, "notes": ["Our DFT code projects the states on free atoms' orbitals, made orthogonal by Löwdin's method, and our own script averages over energy, so counts and shares are approximate.", "A shell's centre is the mean energy of the middle 80% of its filled states, over all its element's atoms, and its marks are the means around their 10% and 90% points. Its count includes its share of the bonds, so a formally empty shell has one too.", "Energies are from the Fermi level, and states are counted down to −12 eV, or −17 for Zr 4d. A shell may have gaps between its marks, so its centre is a mean and needn't be a level. Weight in a distant band can pull a mark far out, and the centre too.", "Densities of states are of both spins, and are converged to about 5%, except beside narrow peaks and in dips. Those at the Fermi level are averaged over about 0.1 eV, so beside a steep edge they take in its tail.", "The rest of the states lies in shells that aren't named, such as most elements' outer s, or in no orbital, as between the atoms. Most metals' empty p shells aren't projected on, so their neighbours' counts and shares take in part of that weight.", "The remaining notes are on the crystal's structure and ground state.", "r²SCAN puts the magnetic metals Cr, Fe and Co too low in energy beside many of their compounds, so one that has been made can seem unstable, most of all where that element is among its competing phases.", "r²SCAN can give a metal moments that are too large, or that the real one lacks, and can choose the wrong order."], "values": {"filled_shells": {"Zr 4d": {"electrons_per_atom": 3.2, "centre_eV": -2.21, "lower_mark_eV": -3.9, "upper_mark_eV": -0.8}, "Fe 3d": {"electrons_per_atom": 6.9, "centre_eV": -1.65, "lower_mark_eV": -3.0, "upper_mark_eV": -0.6}, "Co 3d": {"electrons_per_atom": 7.8, "centre_eV": -2.32, "lower_mark_eV": -3.6, "upper_mark_eV": -1.2}}, "states_at_the_fermi_level_per_eV_per_atom": 0.45, "mean_states_per_eV_per_atom_in_ranges_from_the_fermi_level": {"−1.5 to 0 eV": 1.44, "−0.3 to 0 eV": 0.46, "0 to 0.3 eV": 0.57, "0 to 1.5 eV": 0.74}, "shares_at_the_fermi_level_percent": {"Zr 4d": 43, "Fe 3d": 32, "Co 3d": 4, "the rest": 21}, "states_at_the_fermi_level_per_eV_per_atom_of_its_element": {"Zr 4d": 0.39, "Fe 3d": 0.35, "Co 3d": 0.19}}, "structure": {"cell": {"a": 4.534, "b": 6.293, "c": 13.611}, "sites": [["Zr", "4g", 0, 0.2481, 0], ["Zr", "8l", 0, 0.2509, 0.3325], ["Fe", "2b", 0, 0.5, 0.5], ["Fe", "4i", 0, 0, 0.1661], ["Fe", "4j", 0.5, 0, 0.3337], ["Co", "2c", 0.5, 0.5, 0]], "relaxed_in": "r²SCAN", "starting_structure": "a calculated one from the Alexandria database"}, "ground_state": {"method": "r²SCAN", "program": "our DFT code", "energy_above_hull_meV_per_atom": 97, "magnetic_order": "antiferromagnetic"}, "notes_on_the_results": {"notes": ["Within 1.5 eV of the Fermi level the density of states, per eV and atom and averaged over about 0.1 eV, is highest (2.36) at −1.20 eV. Within 1.5 eV of the Fermi level it is lowest (0.43) at −0.10 eV."]}, "run_times": {"this_property": ["Our DFT code, r²SCAN single point with density of states (24 atoms, 144 k-points, 825-point k-mesh for the density of states, spin-polarised): 4.2 min on 16 vCPUs (AMD EPYC)."]}}